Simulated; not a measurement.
{"formula": "Zr4InGe", "space_group": "P4/mcc", "property": "electric field gradients and quadrupole couplings", "method": {"name": "r²SCAN", "program": "dft", "known_error": "In our tests on 74 crystals, 83 quadrupole couplings of various elements lay typically 10% from the measured ones, and within 25% four times in five, though small ones can be far off."}, "notes": ["The gradients are for atoms at rest. Vzz is the tensor's principal value of largest size. A coupling is the size of eQVzz/h, for the isotope's tabulated quadrupole moment Q (Stone, IAEA, INDC(NDS)-0833, 2021).", "Spin–orbit coupling is left out, which can move the gradients at and beside In. In our tests it moved some heavy elements' by next to nothing, and Bi's in Bi₂Se₃ by over half."], "caution": "Some of these results are doubtful; see the notes after them.", "structure": {"cell": {"a": 6.805, "c": 5.565}, "sites": [["Zr", "8m", 0.1618, 0.358, 0], ["In", "2a", 0, 0, 0.25], ["Ge", "2c", 0.5, 0.5, 0.25]], "relaxed_in": "r²SCAN", "starting_structure": "a guess, made by putting other elements into a known structure and scaling its cell"}, "values": {"sites": {"Zr": {"Vzz_1e21_V_per_m2": 5.44, "asymmetry": 0.4, "isotope": "91Zr", "quadrupole_coupling_size_MHz": 23.2, "highest_NQR_line_MHz": 6.75}, "In": {"Vzz_1e21_V_per_m2": 8.91, "asymmetry": 0.0, "Vzz_axis": "along c (towards a neighbouring In)", "isotope": "115In", "quadrupole_coupling_size_MHz": 166, "highest_NQR_line_MHz": 27.7}, "Ge": {"Vzz_1e21_V_per_m2": 13.5, "asymmetry": 0.0, "isotope": "73Ge", "quadrupole_coupling_size_MHz": 63.9, "highest_NQR_line_MHz": 10.6}}}, "ground_state": {"method": "r²SCAN", "program": "dft", "energy_above_hull_meV_per_atom": 61, "magnetic_order": "none"}, "notes_on_the_results": {"notes": ["By Löwdin's projections, In's p orbital along the axis of Vzz holds 0.74 electrons, and the two across it 0.97 each on average. These counts move charge from anions to cations, so they compare only between sites with like neighbours, and to about 0.03 electron. In our tests such counts followed large changes of a gradient, but not always those of about 10%.", "At Zr and Ge, a coarser mesh of k-points may change the gradient by up to a quarter, or by 0.04 × 10²¹ V/m² where it is small."]}, "run_times": {"this_property": ["r²SCAN single point with electric field gradients (12 atoms, 768 k-points): 12 s on 16 vCPUs (AMD EPYC).", "r²SCAN single point with electric field gradients (12 atoms, 350 k-points): 22 s on 4 vCPUs (AMD EPYC).", "r²SCAN single point (12 atoms, 350 k-points): 29 s on 4 vCPUs (AMD EPYC).", "Together these used 6.6 vCPU-minutes."]}}